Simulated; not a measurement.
{"formula": "Sr3SiO", "space_group": "Pnma", "property": "point defect", "of": {"defect": "B on Si's site"}, "method": {"name": "r²SCAN+rVV10 supercell at one k-point, searched from several starting structures in PBEsol, corrected for its size, and set against HSE06's band edges", "program": "VASP 6.6.1, with our DFT code for the band edges and the permittivity, and pydefect 0.10.1 for the correction", "known_error": "Twenty-four acceptors' levels were 0.26 eV from measured ones on average, and mostly too deep; formation energies were 0.5 eV off for Schottky and Frenkel pairs, nearly all in halides, and a like calculation of neutral oxygen vacancies was 0.8 eV off."}, "notes": ["Charges from +1 to −1 were calculated, in a supercell of 60 atoms whose images lie 10.0 Å apart. There, at one mean-value k-point, away from Γ, VASP relaxed seven defect structures with PBEsol, and then, with r²SCAN+rVV10, the best at each charge that the defect held. A relaxation stops, often at its first step in the second functional, once it is predicted to gain under 4 meV more in the first or 8 meV in the second, and that gain is counted. One that runs out of steps may have up to 50 meV left. The size correction (after Kumagai and Oba) uses a static permittivity of 24 to 28 by axis, from our DFT code's perturbation theory with r²SCAN. That functional gives this crystal a direct gap of only 0.50 eV, so the permittivity is a rough one, from a coarse k-mesh that avoids the points of high symmetry.", "O₂ is taken as no richer than at 1000 K and 1 bar, and all else is at 0 K."], "caution": "Some of these results are doubtful; see the notes after them.", "values": {"host_band_gap_eV": 0.7, "stable_charges": [1, 0, -1], "transition_levels": [{"charges": "+1/0", "above_valence_band_eV": 0.05, "below_conduction_band_eV": 0.66}, {"charges": "0/-1", "above_valence_band_eV": 0.37, "below_conduction_band_eV": 0.33}], "formation_energy_with_fermi_level_at_valence_band_top_eV": {"+1": 2.41, "0": 2.46, "-1": 2.83}, "formation_energy_with_fermi_level_in_mid_gap_eV": 2.46, "growth_for_these_energies": {"favours_the_defect": "most", "chemical_potentials_from_elements_at_0_K_eV": {"B": -0.62, "Si": -1.56}, "in_equilibrium_with": ["elemental Sr", "solid SrO from the Materials Project", "solid SrB₆ from the Materials Project"]}, "unpaired_electrons": {"+1": 2, "0": 1, "-1": 0}, "capture_of_a_carrier": {"charge_before": -1, "captures": "hole", "zero_phonon_line_eV": 0.37, "relaxation_energy_eV": 0.21, "mean_phonon_energy_meV": 25, "huang_rhys_factor": 8.4, "classical_barrier_to_nonradiative_capture_eV": 0.03, "emission_peak_if_radiative_eV": null, "emission_width_at_300_K_eV": null}}, "structure": {"cell": {"a": 7.099, "b": 10.046, "c": 7.103}, "sites": [["Sr", "4c", 0.0069, 0.25, 0.0559], ["Sr", "8d", 0.2237, 0.0289, 0.7234], ["Si", "4c", 0.4811, 0.25, -0.0042], ["O", "4a", 0, 0, 0]], "relaxed_in": "r²SCAN+rVV10", "starting_structure": "a measured one from the Crystallography Open Database"}, "ground_state": {"method": "r²SCAN+rVV10", "program": "our DFT code", "energy_above_hull_meV_per_atom": 0, "magnetic_order": "none"}, "notes_on_the_results": {"notes": ["Aligned by the mean electrostatic potential, HSE06's valence-band top lies 0.18 eV below r²SCAN+rVV10's, and its conduction-band bottom 0.06 eV above r²SCAN+rVV10's, whose gap is 0.47 eV with the supercell's settings. Unless it is said below, a deep level stays put while those edges move, so its depth changes by that edge's shift.", "At a charge of −1, it has 8 Sr at 2.95 to 3.58 Å, where Si had 9 Sr at 3.19 to 3.76 Å (of which 1 Sr is now 4.06 Å away). At a charge of 0, with one unpaired electron and 51% of the atoms' spin on one B, it has 8 Sr at 2.97 to 3.56 Å, where Si had 9 Sr at 3.19 to 3.76 Å (of which 1 Sr is now 4.12 Å away). At a charge of +1, with two unpaired electrons and 57% of the atoms' spin on one B, it has 8 Sr at 3.02 to 3.63 Å, where Si had 9 Sr at 3.19 to 3.76 Å (of which 1 Sr is now 4.08 Å away).", "At a charge of −1 the defect can capture a hole from the valence-band top, which frees 0.37 eV. The atoms then move, by 1.8 amu^½ Å in mass-weighted distance, and give 0.21 eV to phonons, so the emission peaks at 0.16 eV. Of that relaxation, 0.10 eV is the correction for the cell's size, mostly for the ions' polarisation beyond it. The motion and its forces are only those within the cell. By the forces that set off that motion, the phonons' mean energy is 25 meV, and so the Huang–Rhys factor is 8.4. That makes the band 0.17 eV wide at half its height in the cold, and 0.25 eV at 300 K. The two states' parabolas cross 0.03 eV up, which is the classical barrier to capture without light. Any error in HSE06's gap passes into these energies. Stiff modes rule the phonons' mean energy, so the Huang–Rhys factor is a lower bound. By these energies so much of what the capture frees goes to phonons that it would hardly give light, so its peak and width are only for information. In our tests in GaN, this method's emission peaks were 0.15 to 0.9 eV too low.", "The level (+1/0) lies inside r²SCAN's own valence band, and would leave the gap if it moved with that edge to HSE06's. The level (+1/0) lies so near the valence-band top that the charge +1 may not be stable. Each charge's spin was chosen in PBEsol, at a k-point that splits degenerate levels, so a higher one may be the true one. Only the nearest neighbours are listed, so longer bonds may be left out.", "The remaining notes are on the crystal's structure and ground state.", "In r²SCAN+rVV10, a gap as narrow as this crystal's is often half the real one, or less."]}, "run_times": {"this_property": ["Our DFT code, r²SCAN single point, 2 runs (20 atoms): 13 s (24 k-points) and 24 s (72 k-points) on 4 vCPUs (AMD EPYC).", "Our DFT code, r²SCAN single point with band energies (20 atoms, 54 k-points, bands at 74 k-points): 15 s on 16 vCPUs (AMD EPYC).", "Our DFT code, r²SCAN single point with band energies, 2 runs (20 atoms): 17 s (54 k-points, bands at 5 k-points) and 17 s (32 k-points, bands at 4 k-points) on 4 vCPUs (AMD EPYC).", "Our DFT code, HSE06 single point (20 atoms, 32 k-points): 62 s on 32 vCPUs (AMD EPYC).", "Our DFT code, r²SCAN DFPT permittivity and Born charges with their ground state (20 atoms, 3×3×3 k-mesh): 3.2 min on 16 vCPUs (AMD EPYC).", "Our DFT code, r²SCAN DFPT Γ-point phonons with their ground state (20 atoms, 3×3×3 k-mesh): 28 min on 16 vCPUs (AMD EPYC).", "pydefect, finite-size charge corrections, 14 runs: 2 to 3 s each on 4 vCPUs, summing to 33 s.", "Its runs, timed or not, include those on the perfect crystal, and any on an element, but not those behind its hull of competing phases."]}}